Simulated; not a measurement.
{"property": "core-level binding energies and their shifts (XPS)", "surface": "bare Cu(111)", "species": "What this step leaves on the surface.", "step": "Further dissociation, on bare Cu(111): first SiMe₃(NMe₂) dissociates at its bond to NMe₂; and in this step the fragment gives Me to the face", "equation": "SiMe₃* → SiMe₂* + Me*", "notation": "A star marks what is bound to the surface. Me is methyl and NMe₂ is dimethylamido.", "molecules": ["SiMe₃(NMe₂), (dimethylamino)trimethylsilane (DMATMS)"], "structure_from": "r²SCAN+rVV10 in our DFT code relaxed it, after a search with a learned potential. In that functional the step's energy is +0.73 eV, where a negative one is downhill. That doesn't show that the step occurs, and the product may have lower forms.", "series": ["Core levels after a step on several surfaces: first SiMe₃(NMe₂) dissociates at its bond to NMe₂; and in this step the fragment gives Me to the face, changing the surface"], "slab": "The slab was cut from the bulk crystal, with 4 atomic layers. The lowest 2 are held at the bulk's places. Here its cell has 64 Cu, Si, 5 C, 15 H and N in all, on 0.88 nm², which makes 1.14 of the added species per nm².", "definition": "A binding energy is the energy that takes one electron out of that atom's core shell, with the other electrons relaxed and the nuclei held, as in the main line of an X-ray photoelectron spectrum (XPS). It counts from the Fermi level. For a shift from a gas, the clean face's work function is added. A shift is this line less the other, so that a positive one is a higher binding energy. Its initial-state part is the change in the depth of the shell's Kohn–Sham level without a hole, and its final-state part is the rest, which is negative where the hole is better screened. Satellites, multiplets and vibrations are left out.", "method": "Plane-wave PAW DFT in VASP 6.6.1, in r²SCAN, RPBE and PBEsol, all on that one structure, with a cutoff of 450 eV, real-space projectors, Gaussian smearing of 0.15 eV, a shifted 4×4 mesh, and the Coulomb kernel cut off across the vacuum. The PAW files are Cu, Si_GW, C, H and N_GW. Each energy is the difference of two self-consistent total energies, with and without the hole (ΔSCF). The hole is spherical and has no spin, and the rest of the core is frozen. The runs have no spin. The electron goes to the Fermi level. Our own classical correction, for a charge and its mirror image with the calculated dipole, takes out the repulsion of the hole's periodic images. Charges are Bader's, from critic2, and count the hole's own. They're only a rough guide to a shift, since a hole makes its atom's basin swell, and the border between two atoms of one element moves easily. So a species' gain of Bader electrons overstates what the hole draws from the slab, most of all where its atom is bonded to the surface. A bond here is a distance within about 0.4 Å of the sum of two covalent radii. For H that is 0.3 Å, so a line's fragment may be named without an H that bridges to the surface.", "scale": "The calculation gives only differences, so each functional is made to match one measured line of each element, which no shift depends on: Si 2p3/2 at 107.1 eV in SiH4 gas (our estimate from the 107.3 eV that Ozaki et al., 2016 give for Si 2p, which we take for the doublet's centre); N 1s at 405.52 eV in NH3 gas (as given by Jana and Herbert, 2023); C 1s at 290.84 eV in CH4 gas (as given by Wang and Chong, 2025); Cu 2p3/2 at 932.7 eV from the Fermi level in copper (as given by the X-Ray Data Booklet).", "known_errors": "Our lab check was on faces of metals, clean and with atoms or small molecules. r²SCAN missed 19 measured shifts of the substrate's own top atoms by 0.07 eV on average, or 20% of their mean size (RPBE by 0.06 eV and PBEsol by 0.06 eV), and by 0.1 at most, and had the right sign in 15 of the 15 of 0.2 eV or more. It missed 34 binding energies by 0.20 eV on average, or 0.05% (RPBE by 0.26 eV and PBEsol by 0.27 eV), and by 0.7 at most. In a change of those from one species or surface to another it missed by 0.29 eV, or 23% of the changes' mean size. That met our own marks. It had no case like this one, with such a species on this sort of substrate, so these values' errors may be larger. On the molecules by which we chose the PAW files, r²SCAN's shifts differed on average from those of all-electron PySCF, whose whole core relaxes, by 0.18 eV for Si (7%; 6 molecules; 0.11 eV in the final-state part alone), 0.04 eV for N (1%; 8 molecules; 0.02 eV in the final-state part alone), 0.05 eV for C (1%; 10 molecules; 0.03 eV in the final-state part alone) and 0.09 eV for Cu (16%; 3 molecules; 0.10 eV in the final-state part alone). In tests on Al, Cu or Ru, a line moved by 0.02 eV on average and 0.07 at most with the holes twice as far apart, at the same coverage (6 holes, in PBEsol); by 0.01 eV on average and 0.02 at most with a finer k-mesh (6 holes, in PBEsol); by 0.04 eV on average and 0.14 at most with a cutoff of 600 eV and exact projectors (6 holes, in r²SCAN). At the top of a tall species the holes' distance moved one by 0.11 eV. No thicker slab of a metal was tested. No shift of a surface species from a free molecule was checked against measurements, and such a one also has the error of the face's vacuum level. The lines are for this coverage, and include the field of the species in the other cells. In three PBEsol tests outside metals, a quarter of the coverage moved a line by 0.14 to 0.37 eV, or 14 to 27% of the species' change to the vacuum level. A line also depends on its structure: bonds 0.02 Å shorter moved one molecule's Hf 4f by 0.22 eV.", "substrate": {"about": "Its own lines are of a hole in a supercell of 64 atoms of the bulk crystal, at the slab's calculated lattice. The scales' crystals have lattices of their own, so even a pure metal's line can differ a little from the one that sets its scale.", "binding_energy_eV": {"Cu 2p3/2": {"r²SCAN": 932.8, "RPBE": 932.81, "PBEsol": 932.81}}, "clean_face's_work_function_eV": {"r²SCAN": 4.85, "RPBE": 4.61, "PBEsol": 4.92}, "work_function_with_the_species_in_r²SCAN_eV": 3.75}, "lines": [{"line": "Si 2p3/2", "atom": "Si1", "which_is": "Si in C2H6Si, bonded to 2 C, and to 3 Cu of the surface", "atoms_like_it_with_itself": 1, "bond_lengths_ang": {"C": [1.89, 1.89], "surface Cu": [2.29, 2.31, 2.74]}, "height_over_the_clean_face's_outermost_heavy_atom_ang": 1.9, "binding_energy_eV": {"r²SCAN": 99.15, "RPBE": 99.22, "PBEsol": 99.36}, "shifts": [{"from": "free SiMe3(NMe2)'s Si bonded to N and 3 C", "eV": {"r²SCAN": -1.85, "RPBE": -1.95, "PBEsol": -1.57}, "initial-state_part_in_r²SCAN_eV": 1.77, "final-state_part_in_r²SCAN_eV": -3.62}], "in_r²SCAN": {"bader_charge_without_and_with_the_hole_e": [1.6, 0.58], "species'_gain_of_bader_electrons_with_the_hole": 1.39, "correction_for_the_hole's_images_already_included_eV": 0.0}}, {"line": "N 1s", "atom": "N2", "which_is": "N in C2H6N, bonded to 2 C, and to 2 Cu of the surface", "atoms_like_it_with_itself": 1, "bond_lengths_ang": {"C": [1.46, 1.46], "surface Cu": [2.0, 2.03]}, "height_over_the_clean_face's_outermost_heavy_atom_ang": 1.7, "binding_energy_eV": {"r²SCAN": 397.67, "RPBE": 397.75, "PBEsol": 397.91}, "shifts": [{"from": "free SiMe3(NMe2)'s N bonded to 2 C and Si", "eV": {"r²SCAN": -1.21, "RPBE": -1.33, "PBEsol": -1.05}, "initial-state_part_in_r²SCAN_eV": 1.92, "final-state_part_in_r²SCAN_eV": -3.13}], "in_r²SCAN": {"bader_charge_without_and_with_the_hole_e": [-1.15, -1.15], "species'_gain_of_bader_electrons_with_the_hole": 0.67, "correction_for_the_hole's_images_already_included_eV": -0.02}}, {"line": "C 1s", "atom": "C3", "which_is": "C in CH3, bonded to 3 H, and to 3 Cu of the surface", "atoms_like_it_with_itself": 1, "bond_lengths_ang": {"H": [1.1, 1.1, 1.1], "surface Cu": [2.17, 2.22, 2.24]}, "height_over_the_clean_face's_outermost_heavy_atom_ang": 1.7, "binding_energy_eV": {"r²SCAN": 283.73, "RPBE": 283.82, "PBEsol": 283.87}, "shifts": [{"from": "free SiMe3(NMe2)'s C bonded to 3 H and Si", "eV": {"r²SCAN": -1.09, "RPBE": -1.23, "PBEsol": -0.95}, "initial-state_part_in_r²SCAN_eV": 2.13, "final-state_part_in_r²SCAN_eV": -3.22}], "in_r²SCAN": {"bader_charge_without_and_with_the_hole_e": [-0.48, -1.2], "species'_gain_of_bader_electrons_with_the_hole": 0.7, "correction_for_the_hole's_images_already_included_eV": -0.01}}, {"line": "C 1s", "atom": "C4", "which_is": "C in C2H6N, bonded to 3 H and N", "atoms_like_it_with_itself": 2, "bond_lengths_ang": {"H": [1.1, 1.1, 1.1], "N": [1.46]}, "height_over_the_clean_face's_outermost_heavy_atom_ang": 2.6, "binding_energy_eV": {"r²SCAN": 285.06, "RPBE": 285.06, "PBEsol": 285.03}, "shifts": [{"from": "free SiMe3(NMe2)'s C bonded to 3 H and N", "eV": {"r²SCAN": -1.25, "RPBE": -1.41, "PBEsol": -1.2}, "initial-state_part_in_r²SCAN_eV": 1.21, "final-state_part_in_r²SCAN_eV": -2.46}], "in_r²SCAN": {"bader_charge_without_and_with_the_hole_e": [0.37, -0.75], "species'_gain_of_bader_electrons_with_the_hole": 0.6, "correction_for_the_hole's_images_already_included_eV": -0.04}}, {"line": "C 1s", "atom": "C5", "which_is": "C in C2H6Si, bonded to 3 H and Si", "atoms_like_it_with_itself": 2, "bond_lengths_ang": {"H": [1.09, 1.09, 1.1], "Si": [1.89]}, "height_over_the_clean_face's_outermost_heavy_atom_ang": 3.1, "binding_energy_eV": {"r²SCAN": 283.91, "RPBE": 283.95, "PBEsol": 283.95}, "shifts": [{"from": "free SiMe3(NMe2)'s C bonded to 3 H and Si", "eV": {"r²SCAN": -0.91, "RPBE": -1.09, "PBEsol": -0.87}, "initial-state_part_in_r²SCAN_eV": 1.42, "final-state_part_in_r²SCAN_eV": -2.33}], "in_r²SCAN": {"bader_charge_without_and_with_the_hole_e": [-0.72, -1.35], "species'_gain_of_bader_electrons_with_the_hole": 0.81, "correction_for_the_hole's_images_already_included_eV": -0.06}}, {"line": "Cu 2p3/2", "atom": "Cu6", "which_is": "surface Cu bonded to 9 Cu, and to C of the species", "atoms_like_it_with_itself": 3, "bond_lengths_ang": {"Cu": "2.50 to 2.56", "species C": [2.22]}, "height_over_the_clean_face's_outermost_heavy_atom_ang": 0.1, "binding_energy_eV": {"r²SCAN": 932.64, "RPBE": 932.65, "PBEsol": 932.66}, "shifts": [{"from": "the substrate's own line", "eV": {"r²SCAN": -0.16, "RPBE": -0.16, "PBEsol": -0.15}, "initial-state_part_in_r²SCAN_eV": -0.18, "final-state_part_in_r²SCAN_eV": 0.02}], "in_r²SCAN": {"bader_charge_without_and_with_the_hole_e": [0.12, 0.61], "range_of_the_like_atoms'_initial-state_shifts_from_this_one_eV": [-0.1, 0.02], "correction_for_the_hole's_images_already_included_eV": 0.0}}, {"line": "Cu 2p3/2", "atom": "Cu7", "which_is": "surface Cu bonded to 9 Cu, and to N of the species", "atoms_like_it_with_itself": 2, "bond_lengths_ang": {"Cu": "2.49 to 2.64", "species N": [2.03]}, "height_over_the_clean_face's_outermost_heavy_atom_ang": 0.2, "binding_energy_eV": {"r²SCAN": 932.44, "RPBE": 932.46, "PBEsol": 932.47}, "shifts": [{"from": "the substrate's own line", "eV": {"r²SCAN": -0.36, "RPBE": -0.35, "PBEsol": -0.34}, "initial-state_part_in_r²SCAN_eV": -0.27, "final-state_part_in_r²SCAN_eV": -0.09}], "in_r²SCAN": {"bader_charge_without_and_with_the_hole_e": [0.2, 0.69], "range_of_the_like_atoms'_initial-state_shifts_from_this_one_eV": [0.0, 0.08], "correction_for_the_hole's_images_already_included_eV": 0.0}}, {"line": "Cu 2p3/2", "atom": "Cu8", "which_is": "surface Cu bonded to 9 Cu, and to Si of the species", "atoms_like_it_with_itself": 1, "bond_lengths_ang": {"Cu": "2.47 to 2.55", "species Si": [2.74]}, "height_over_the_clean_face's_outermost_heavy_atom_ang": 0.0, "binding_energy_eV": {"r²SCAN": 932.63, "RPBE": 932.63, "PBEsol": 932.63}, "shifts": [{"from": "the substrate's own line", "eV": {"r²SCAN": -0.17, "RPBE": -0.18, "PBEsol": -0.19}, "initial-state_part_in_r²SCAN_eV": -0.33, "final-state_part_in_r²SCAN_eV": 0.16}], "in_r²SCAN": {"bader_charge_without_and_with_the_hole_e": [0.03, 0.53], "correction_for_the_hole's_images_already_included_eV": 0.0}}, {"line": "Cu 2p3/2", "atom": "Cu9", "which_is": "surface Cu bonded to 9 Cu, and to Si of the species", "atoms_like_it_with_itself": 2, "bond_lengths_ang": {"Cu": "2.49 to 2.58", "species Si": [2.31]}, "height_over_the_clean_face's_outermost_heavy_atom_ang": 0.0, "binding_energy_eV": {"r²SCAN": 933.06, "RPBE": 933.06, "PBEsol": 933.06}, "shifts": [{"from": "the substrate's own line", "eV": {"r²SCAN": 0.26, "RPBE": 0.25, "PBEsol": 0.25}, "initial-state_part_in_r²SCAN_eV": 0.38, "final-state_part_in_r²SCAN_eV": -0.12}], "in_r²SCAN": {"bader_charge_without_and_with_the_hole_e": [-0.17, 0.36], "range_of_the_like_atoms'_initial-state_shifts_from_this_one_eV": [0.0, 0.06], "correction_for_the_hole's_images_already_included_eV": 0.0}}], "agreement_of_the_functionals": {"shifts_whose_sign_they_agree_on": 9, "shifts_whose_sign_they_disagree_on": 0, "their_mean_span": "0.16 eV, or 20% of the shifts' mean size"}, "clean_face's_top_atoms'_binding_energies_in_r²SCAN_eV": ["Cu bonded to 9 Cu, 0.0 Å deep: 932.48", "Cu bonded to 12 Cu, 2.0 Å deep: 932.77"], "structure": {"about": "In Å, with z along the outward normal. The atoms with lines are numbered, and the rest of the species and the slab's nearest atoms follow.", "cell_ang": [[10.07, 0.0, 0.0], [-5.035, 8.721, 0.0], [0.0, 0.0, 20.0]], "atoms": ["Si1 0.00 0.00 0.00", "N2 0.21 -4.34 -0.18", "C3 0.71 -8.25 -0.19", "C4 1.26 -3.82 0.69", "C5 1.25 0.74 1.21", "Cu6 0.82 -9.72 -1.86", "Cu7 -0.45 -3.20 -1.73", "Cu8 -1.67 -1.01 -1.92", "Cu9 0.82 -1.02 -1.90", "H 2.07 1.26 0.70", "H 0.75 1.45 1.87", "H 1.68 -0.05 1.82", "H 1.57 -7.71 0.25", "H 0.73 -9.26 0.25", "H -0.19 -7.77 0.21", "C -1.25 -0.79 1.18", "H -2.02 -1.38 0.68", "H -1.75 0.00 1.77", "H -0.72 -1.43 1.89", "C -0.82 -4.89 0.70", "H 2.08 -3.36 0.12", "H 1.70 -4.63 1.30", "H 0.87 -3.06 1.38", "H -0.41 -5.69 1.34", "H -1.66 -5.32 0.13", "H -1.24 -4.12 1.35", "Cu 0.80 -5.34 -1.81", "Cu -0.46 -7.57 -1.88", "Cu 2.14 -3.16 -1.99", "Cu -1.78 -5.40 -1.99", "Cu 2.05 -7.54 -1.84", "Cu -0.48 1.20 -1.89", "Cu -1.67 -2.47 -3.91", "Cu 3.32 -1.02 -1.98", "Cu 0.80 -2.47 -3.94", "Cu 2.05 1.16 -1.95", "Cu -2.95 -0.28 -3.94", "Cu -0.44 -0.27 -3.99", "Cu -0.43 -11.90 -1.95", "Cu 2.06 -11.91 -1.94", "Cu 2.06 -0.28 -3.97", "Cu 0.83 -11.15 -3.94", "Cu -0.43 -9.00 -3.97", "Cu -0.44 -4.63 -3.93", "Cu -1.70 3.36 -1.94", "Cu -4.25 -5.36 -1.93", "Cu -1.72 1.88 -3.94", "Cu 3.34 -2.46 -3.99", "Cu -4.22 1.93 -3.91", "Cu 0.80 1.90 -3.97"]}, "run_times": ["the ground state of a slab in VASP, in PBEsol and then RPBE and then r²SCAN (86 atoms): 1,737 s on 16 vCPUs (Intel Xeon).", "a core hole of a slab in VASP, in PBEsol and then RPBE and then r²SCAN, 9 runs (86 atoms): 1,686 to 2,841 s each on 16 vCPUs (AMD EPYC, Intel Xeon)."]}